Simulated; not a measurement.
{"formula": "Ba3As2P4O16", "space_group": "C2/c", "property": "point defect", "of": {"defect": "K on Ba's site", "site": ["Ba", "8f", 0.2125, 0.0695, 0.7742]}, "method": {"name": "DD-RSH-CAM supercell at one k-point, with the atoms held where r²SCAN left them after a search in PBEsol, and corrected for its size", "program": "VASP 6.6.1, with our DFT code for the band gap and the permittivities, and pydefect 0.10.1 for the correction", "known_error": "Four deep acceptors' levels were 0.4 to 1.2 eV deeper than measured."}, "notes": ["VASP then ran DD-RSH-CAM on four of the defect's structures and on the perfect cell, with the atoms held. Those are the states that were stable in r²SCAN or might become so, and the hybrid hasn't tested any other charge. The valence-band top is the perfect cell's highest level, moved by r²SCAN's step from its k-point to the true top, and the gap of 8.4 eV is DD-RSH-CAM's by our DFT code. DD-RSH-CAM's share of exact exchange falls from 100% at short range to 34% at long range, which is the inverse of the crystal's electronic permittivity, and is half way between at 0.4 Å.", "Only the nearest neighbours are listed, so longer bonds may be left out.", "In our tests on nine oxides of Zn, Cd or main-group metals, DD-RSH-CAM's gap was always wider than the measured one, by 0.7 eV on average. So this gap may be too wide, and levels may lie nearer one edge or both than is given.", "The remaining notes are on the crystal's structure and ground state.", "The gap in r²SCAN is typically 20 to 30% too narrow, by our tests."], "caution": "Some of these results are doubtful; see the notes after them.", "structure": {"cell": {"a": 20.761, "b": 8.51, "c": 8.934, "beta": 107.73}, "sites": [["Ba", "4e", 0, 0.0321, 0.25], ["Ba", "8f", 0.2125, 0.0695, 0.7742], ["As", "8f", 0.0946, 0.4818, 0.6779], ["P", "8f", 0.1185, 0.2011, 0.0099], ["P", "8f", 0.1413, 0.3057, 0.4436], ["O", "8f", 0.0657, 0.2972, 0.3834], ["O", "8f", 0.0838, 0.07, 0.072], ["O", "8f", 0.0844, 0.3641, 0.0389], ["O", "8f", 0.1027, 0.1924, 0.8319], ["O", "8f", 0.163, 0.381, 0.6169], ["O", "8f", 0.1647, 0.4337, 0.339], ["O", "8f", 0.1823, 0.1588, 0.4561], ["O", "8f", 0.1945, 0.2054, 0.0928]], "relaxed_in": "r²SCAN", "starting_structure": "a guess, made by putting other elements into another crystal's structure, and relaxing or resizing it with learned potentials"}, "values": {"host_band_gap_eV": 8.4, "stable_charges": [0, -1], "further_charges_may_be_stable": true, "transition_levels": [{"charges": "0/-1", "above_valence_band_eV": 2.03, "below_conduction_band_eV": 6.36}]}, "ground_state": {"method": "r²SCAN", "program": "our DFT code", "energy_above_hull_meV_per_atom": 0, "magnetic_order": "none"}, "notes_on_the_results": {"notes": ["Charges from +1 to −1 were calculated, in a supercell of 100 atoms whose images lie 11.2 Å apart. There, at one mean-value k-point, away from Γ, VASP relaxed ten defect structures with PBEsol, and then, with r²SCAN, the best at each charge that the defect held. A relaxation stops, often at its first step in the second functional, once it is predicted to gain under 4 meV more in the first or 8 meV in the second, and that gain is counted. One that runs out of steps may have up to 50 meV left. The size correction (after Kumagai and Oba) uses a static permittivity of 7.0 to 10.0 by axis. Of two sites it is on the one that is lowest at a charge of −1, by 0.25 eV in PBEsol. Its other charges were started only there, and on another site its levels may differ.", "As the Fermi level rises through the gap, the defect's charge goes from 0 to −1. (0/−1) lies 2.03 eV above the valence-band top and 6.36 eV below the conduction-band bottom. No positive state was found to be stable in the gap (but no starting structure put a second hole into the first one's distortion).", "Counting from the valence-band top, the study from r²SCAN's energies, in HSE06's gap of 6.2 eV, has (0/−1) at 1.58 eV. That puts (0/−1) 4.59 eV below HSE06's conduction-band bottom. That study's energy at a charge of 0 isn't plain r²SCAN's, whose self-interaction tends to spread a carrier. The trapped hole's energy is taken from its orbital, as calculated in the same structure without that carrier.", "At a charge of −1, it has 10 O at 2.76 to 3.29 Å, where Ba had 10 O at 2.70 to 3.20 Å. At a charge of 0, with one unpaired electron and 90% of the atoms' spin on two O, it has 10 O at 2.69 to 3.18 Å, where Ba had 10 O at 2.70 to 3.20 Å.", "At a charge of +1, DD-RSH-CAM leaves a force of 1.8 eV/Å, net of any in the perfect cell, on an atom of a localised state that misses being stable by 0.00 eV, so that state might gain up to some tenths of an eV by relaxing. With self-interaction taken out, the study in r²SCAN traps a hole 1.58 eV from the valence-band top, at a charge of 0. Methods can differ by half an eV or more on such a carrier, even on one structure."]}, "run_times": {"this_property": ["Our DFT code, r²SCAN DFPT permittivity and Born charges with their ground state (50 atoms, 15 k-points, further k-points of its own for the field's response): 64 s on 16 vCPUs (Intel Xeon).", "Our DFT code, RPA@r²SCAN dielectric matrix at one q-point with its ground state (50 atoms, 1 k-point, 3,136 empty bands, 100 eV screening cutoff): 2.5 min on 16 vCPUs (AMD EPYC).", "Our DFT code, DD-RSH-CAM single point (50 atoms, 9 k-points): 4.7 min on 16 vCPUs (AMD EPYC).", "Our DFT code, DD-RSH-CAM's screened stand-in single point with band energies (50 atoms, 9 k-points, bands at 3 k-points): 8.0 min on 16 vCPUs (Intel Xeon).", "Our DFT code, r²SCAN single point (50 atoms, 15 k-points): 16 s on 16 vCPUs (Intel Xeon).", "Our DFT code, HSE06 single point with band energies (50 atoms, 9 k-points, bands at 3 k-points): 8.6 min on 16 vCPUs (Intel Xeon).", "Our DFT code, r²SCAN single point with band energies (50 atoms, 36 k-points, bands at 4 k-points): 11 s on 16 vCPUs (AMD EPYC).", "Our DFT code, r²SCAN DFPT Γ-point phonons, permittivity and Born charges with their ground state (50 atoms, 15 k-points, further k-points of its own for the field's response): 4.7 min on 16 vCPUs (Intel Xeon).", "pydefect, finite-size charge corrections, 20 runs: 2 to 4 s each on 4 vCPUs (AMD EPYC), summing to 50 s.", "Its runs, timed or not, include those on the perfect crystal, and the semilocal search for the defect's structures."]}}